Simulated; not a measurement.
{"formula": "C3H4BrCdN3S", "space_group": "P2_1/c", "property": "band gap under pressure", "method": {"name": "r²SCAN+rVV10, from cells of slightly less and more volume with the shape and atoms relaxed, at 0 K", "program": "dft", "known_error": "In our tests of r²SCAN on nine mostly stiff crystals without moments, the gap's dE/d ln V was on average 1.0 eV from the measured one and its dE/dP 7 meV per GPa, though a soft crystal's error per GPa can be many times that."}, "notes": ["Its molecules, chains or layers are only weakly bound to one another, so the modulus, and any slope per GPa, is rough.", "The remaining notes are on the crystal's structure and ground state.", "Another structure of this formula may hold other molecules, as an isomer does, and then isn't a form of the same compound.", "The gap in r²SCAN+rVV10 is typically 20 to 30% too narrow, by our tests."], "caution": "Some of these results are doubtful; see the notes after them.", "structure": {"cell": {"a": 11.546, "b": 6.899, "c": 9.78, "beta": 115.22}, "sites": [["Cd", "4e", 0.1191, 0.2422, 0.0263], ["C", "4e", 0.1489, 0.6736, 0.7095], ["C", "4e", 0.286, 0.5954, 0.2426], ["C", "4e", 0.3707, 0.6218, 0.9167], ["N", "4e", 0.0917, 0.6874, 0.1098], ["N", "4e", 0.1781, 0.5424, 0.1311], ["N", "4e", 0.2725, 0.7287, 0.7949], ["H", "4e", 0.3333, 0.4788, 0.9227], ["H", "4e", 0.3736, 0.5125, 0.2871], ["H", "4e", 0.3966, 0.6998, 1.0228], ["H", "4e", 0.4538, 0.6087, 0.8923], ["S", "4e", 0.0694, 0.032, 0.2209], ["Br", "4e", 0.3444, 0.1151, 0.0766]], "relaxed_in": "r²SCAN+rVV10", "starting_structure": "a measured one from the Crystallography Open Database"}, "values": {"gap_slope_with_pressure_meV_per_GPa": -43.2, "gap_slope_with_log_volume_eV": 0.59, "least_direct_gap_slope_with_log_volume_eV": 0.62, "hydrostatic_bulk_modulus_GPa": 13.5}, "ground_state": {"method": "r²SCAN+rVV10", "program": "dft", "energy_above_hull_meV_per_atom": 236, "band_gap_eV": 3.77, "magnetic_order": "none"}, "notes_on_the_results": {"notes": ["With 2% less and more volume (steps of 0.02 in ln V), and the shape and atoms relaxed, the pressure changes by +0.30 and −0.25 GPa, which is a bulk modulus of 13.5 GPa. Each 1% of volume changes a by 0.29%, b by 0.15% and c by 0.73%, and the angles too.", "The r²SCAN+rVV10 gap changes by −13 meV when squeezed and by +10 meV when stretched, so dE/d ln V is 0.59 eV and dE/dP is −43.2 meV per GPa.", "The least direct gap changes by −13 meV when squeezed and by +12 meV when stretched, so its dE/d ln V is 0.62 eV and its dE/dP is −45.8 meV per GPa.", "Its elastic constants didn't settle whether the structure is mechanically stable, and these results are for it with its symmetry kept.", "A slope of under 1 eV in the volume is within the method's error, so even its sign is unsure.", "The remaining notes are on the crystal's structure and ground state.", "Its volume ends 6% smaller than in the measured structure from which it began. The calculation leaves out thermal and zero-point expansion.", "Another structure of this formula, in space group Pbcn, lies 6 meV per atom below the crystal."]}, "run_times": {"this_property": ["r²SCAN+rVV10 relaxation in a fixed cell, 9 runs (52 atoms, 72 k-points): from 20 s (1 step) to 2.0 min (8 steps) on 16 vCPUs (AMD EPYC), summing to 12 min.", "r²SCAN+rVV10 single point with band energies, 3 runs (52 atoms, 18 k-points, bands at 38 k-points): 16 to 21 s each on 16 vCPUs (AMD EPYC), summing to 53 s.", "Together these used 3.4 vCPU-hours."]}}